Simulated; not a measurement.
{"step": "SiCl4* → SiCl3* + Cl*", "covered_by": "I*, 10 in the cell, or 6.5 a nm²", "face": "TaSi₂(10-12)", "about": "Part of a network of reactions for the thermal atomic layer deposition of TaSi2 on itself. The slab was cut from the crystal at rev-vdW-DF2's lattice (a = 4.800, c = 6.586 Å), and is 7.6 Å thick, with its lowest 52% of atoms held and Si outermost. In rev-vdW-DF2 it had the lowest surface energy of 24 endings of 6 low-index faces that aren't polar, each in its smallest cell, at chemical potentials midway between those of the film's equilibria with its two neighbouring solids. In rev-vdW-DF2's tests of this slab with Cl, CO and an adatom, a finer k-mesh than the energies' moved an energy of adsorption by up to 0.009 eV (0.6%), a wider cell (where the site was the same) by 0.01 eV (0.7%), and more held layers by 0.06 eV (3.8%), where the percentages are of those energies' mean size.", "method": "Plane-wave PAW DFT in our DFT code. rev-vdW-DF2 made the structures and vibrations, from starts that learned potentials proposed, and r²SCAN+rVV10, optB88-vdW and RPBE are single points on those structures. optB88-vdW is close kin to rev-vdW-DF2, so their agreement shows little. RPBE has no dispersion, so it binds large fragments too weakly, to the slab and to each other. A star marks what is adsorbed. Energies are electronic, with no zero-point energy unless they say so. PET-MAD ran with D3 dispersion. The slab is Ta27Si60, with its lowest 45 atoms held, in a cell of 1.53 nm² by 27.5 Å, with a dipole correction. Its k-mesh is 2×2 shifted for structures and 3×3 shifted for energies, which are extrapolated from a Gaussian smearing of 0.2 eV. Each energy had a search for lower electronic states. rev-vdW-DF2's also tested for a magnet, and the other methods have spin only where it found one. In a bond or a structure the slab's atoms are marked (s) and the layer's (l), and z is from the slab's highest atom under the layer alone. Atoms count as bonded within 1.22 times the sum of their covalent radii plus 0.1 Å, and hollows of different stacking aren't told apart. Wavenumbers are with the slab held still, so by the reduced mass the stretch of a bond to one of its atoms is too low, by up to about half where that atom is much the lighter. The layer is held still too, so the stretch of a heavy atom's bond to one of its light atoms can be several times too low. The layer's copies are spectators, and whatever the equation names is added to them. Every structure has that same count, which stay whole on the slab but are arranged anew, and its energy is taken against the layer alone, as its own search arranged it, which needn't be the lowest way. What is added can squeeze the spectators into the rest of a small cell, which can cost more than on a wide face at this coverage. Only a metal atom that is added, bare or in a complex, may bond to spectators, and not if one of its ligands is their like. Any other bond to one counts as another species, and so as another step. Whether such a layer would form, or last at a process's temperature, isn't tested here. Each reactant and product is at its lowest found, in a cell of its own with the whole layer. But SiCl4* was sought by landing the free molecule, so a lower form may lie behind a barrier. A path may pass through such a form, and the values still count from the given one.", "the_layer_alone_in_rev-vdW-DF2": {"copies_by_their_bonds": {"I to 1 Si and 1 Ta": 5, "I to 1 Si": 4, "I to 1 Ta": 1}, "it_rebuilds_the_face": "It moves atoms of the slab by up to about 0.8 Å."}, "search": "The learned potential PET-MAD began 18 scans and 40 guesses with the bonds half made, tried tops in 32 further arrangements of the spectators, and refined the lowest. DFT tried 1 of its lowest paths, and a lower one may exist. Moves between sites, of the spectators too, are taken to be faster than the step.", "known_errors": ["Against 15 barriers of small molecules on Ru, Rh, Ir and NiAl, derived from measurements (three are those of functionals that match molecular beams, one of them RPBE), the mean absolute error was 0.41 eV (46% of the mean size) in rev-vdW-DF2, 0.50 (55%) in r²SCAN+rVV10, 0.35 (39%) in optB88-vdW and 0.16 (18%) in RPBE. On average rev-vdW-DF2 put the 7 from the gas 0.56 eV (77%) too low, the 5 splittings on the surface 0.29 eV (31%) too low and the 3 recombinations 0.28 eV (22%) too high. In rev-vdW-DF2, 29 differences between them of over 0.2 eV (0.87 on average) were 58% off, and 86% had the right sign. So rev-vdW-DF2 missed our pass mark (0.2 eV and 25%, with differences under 50% off and 85% right in sign). RPBE met it. Trends between faces are barely tested. No measured case had a halogen, a precursor or a large ligand, or was on Mo or a silicide.", "That check is of clean faces. Among spectators only two values were checked, water's binding among O on Ru and CO's barrier to burning among O on Rh (with 0.44 of a layer, against the measured 0.5), and the mean absolute error was 0.18 eV (20% of the mean size) in rev-vdW-DF2, 0.33 (37%) in r²SCAN+rVV10, 0.18 (21%) in optB88-vdW and 0.27 (30%) in RPBE. These are too few for a pass.", "A lower arrangement may exist. A fragment that is no step's reactant has seldom had such a start.", "Of 161 random states and tops on covered faces, a search twice as long from another seed found one lower by over 0.1 eV for 29 (18%), by 1.12 eV at most, and only a higher one for 25. It found one for 1 of the 2 that had none.", "In 14 random cases with no spin in the narrower cells, VASP's r²SCAN+rVV10 gave the saddles' heights over their two ends within 0.008 eV of this program's on average (1.0% of their mean size), and 0.04 eV at worst."], "outcome": "The top is a saddle that was converged on DFT's forces, with a negative curvature along its mode. DFT relaxations from its two sides gave the structures before and after it. Those could stop at 0.05 eV/Å, so either may be a shelf and no true minimum. It's the highest point of a path of several stages, not all of which DFT followed. The reactants are still whole on both sides of this saddle, so it only changes how they're bound. A further search went on from there towards the products, and its top lies 0.29 eV lower in rev-vdW-DF2.", "top_above_the_reactants_eV": {"covered": {"rev-vdW-DF2": 2.96, "r²SCAN+rVV10": 3.28, "optB88-vdW": 3.03, "RPBE": 4.02, "range": "1.06 eV, 32% of their mean size (0.32 eV without RPBE)"}, "clean": {"rev-vdW-DF2": 0.49, "r²SCAN+rVV10": 0.58, "optB88-vdW": 0.54, "RPBE": 0.78}}, "top_above_the_free_molecule_eV": {"covered": {"rev-vdW-DF2": 2.54, "r²SCAN+rVV10": 2.8, "optB88-vdW": 2.53, "RPBE": 4.19, "range": "1.66 eV, 55% of their mean size (0.27 eV without RPBE)", "signs": "agree"}, "clean": {"rev-vdW-DF2": 0.08, "r²SCAN+rVV10": 0.16, "optB88-vdW": 0.02, "RPBE": 1.01}}, "rise_of_the_top_from_the_clean_face_eV": {"rev-vdW-DF2": 2.46, "r²SCAN+rVV10": 2.64, "optB88-vdW": 2.51, "RPBE": 3.18, "range": "0.72 eV, 27% of their mean size (0.18 eV without RPBE)", "signs": "agree"}, "rates": {"about": "By transition-state theory, at kT/h over the highest in free energy of the top and the two sides, with no tunnelling, diffusion or count of equivalent paths. Where two fragments meet, a constant is per site, and is to be multiplied by both coverages. The adsorbate's atoms vibrate harmonically on a rigid slab, with imaginary modes and those under 50 cm⁻¹ raised to that, which understates the entropy of what is loosely bound. They leave out the layer's own vibrations and the entropy of its arrangements. The products apart have no energy here, so no rise to them is counted.", "°C": [200, 300, 400], "forward": {"rev-vdW-DF2_zero_point_change_to_the_top_eV": -0.02, "rev-vdW-DF2_prefactor_over_the_top_at_300_°C_per_s": "7.7e+11", "log10_rate_constant_per_s": {"rev-vdW-DF2": [-19.4, -13.9, -10.1], "r²SCAN+rVV10": [-22.9, -16.8, -12.5], "optB88-vdW": [-20.2, -14.6, -10.7], "RPBE": [-30.8, -23.3, -18.1], "range": [11.4, 9.4, 8.0], "range_without_RPBE": [3.5, 2.9, 2.4]}}, "from_the_gas": {"about": "Of an ideal gas that is trapped at every collision, and then either leaves or takes this step, on 15 sites a nm². It assumes a free way to where the path begins, which may be a ready hole in the layer, so the real chance may be orders of magnitude lower.", "collisions_per_site_and_s_at_10_Pa": [6200.0, 5600.0, 5200.0], "log10_chance_per_collision_if_the_way_in_is_free": {"rev-vdW-DF2": [-31.3, -26.4, -22.9], "r²SCAN+rVV10": [-34.0, -28.6, -24.8], "optB88-vdW": [-31.2, -26.3, -22.8], "RPBE": [-48.9, -40.9, -35.3], "range": [17.7, 14.6, 12.5], "range_without_RPBE": [2.8, 2.3, 2.0]}}}, "in_rev-vdW-DF2": {"apart": {"SiCl4*": "it lies clear of the slab", "Cl*": "Cl to 2 Si and 1 Ta"}, "along_the_path": {"before": {"eV_against_the_top_on_the_structures_mesh": -0.92, "parting_Si2–Cl3_Å": 2.04, "bonded": "it lies clear of the slab"}, "top": {"eV_against_the_top_on_the_structures_mesh": 0.0, "parting_Si2–Cl3_Å": 2.13, "bonded": "no bond to the slab"}, "after": {"eV_against_the_top_on_the_structures_mesh": -0.35, "parting_Si2–Cl3_Å": 2.29, "bonded": "Si to 1 Si"}}, "at_the_top": {"bonds_to_the_slab_Å": "none, and the nearest contact is 3.11 Å", "own_bonds_Å": {"Cl1–Si2": 2.07, "Si2–Cl3": 2.13, "Si2–Cl4": 2.12, "Si2–Cl5": 2.07}, "bader_charge_e": -0.29, "bader_charges_e": {"Cl1": -0.72, "Si2": 2.58, "Cl3": -0.71, "Cl4": -0.73, "Cl5": -0.71}, "work_function_eV": {"the_layer_alone": 4.92, "with_it": 5.2}, "wavenumbers_cm-1": "108i 27 35 59 82 93 108 149 185 205 228 321 448 494 542", "to_the_nearest_spectators_Å": ["Cl3–I(l) 3.31", "Cl4–I(l) 3.45", "Cl3–I(l) 3.60"], "structure_Å": "Cl1 0.00 0.00 4.04; Si2 1.75 1.00 3.59; Cl3 1.10 3.02 3.58; Cl4 2.83 -0.59 2.69; Cl5 2.95 1.16 5.28; I(l) -1.54 2.32 1.72; I(l) 5.98 -0.30 1.31; I(l) 4.43 3.69 2.41"}}, "notes": ["In RPBE the reactant lies above the free molecule at this structure, so barriers and rates from that state mean little there."], "doubts": ["Some of these results are doubtful; see the notes after them."], "notes_on_the_results": {"doubts": ["SiCl4*, with the layer, moves an atom of the slab by about 0.89 Å, so it doesn't simply lie on the face as that was cut.", "In rev-vdW-DF2 1 of 5 starts of SiCl4* didn't stay as they were. The lowest of those bonded to a spectator, or changed or pushed off one, 0.02 eV above the given state.", "Cl*, with the layer, moves an atom of the slab by about 1.11 Å, so it doesn't simply lie on the face as that was cut.", "The top, with the layer, moves an atom of the slab by about 1.41 Å, so it doesn't simply lie on the face as that was cut."]}, "run_times": ["a search for a fragment's layers with the learned potential PET-MAD (103 atoms): 1,424 s on 16 vCPUs (AMD EPYC).", "anneals by molecular dynamics, and relaxations with a learned potential, and not DFT (97 atoms): 120 s on one shared H100.", "relaxations with a learned potential, and not DFT (97 atoms): 1 s on one shared H100.", "rev-vdW-DF2 relaxation of a slab in our DFT code, 5 runs (97 atoms): 125 to 989 s each on 16 vCPUs (AMD EPYC, Intel Xeon).", "rev-vdW-DF2 single point on a slab in our DFT code, with a search for lower electronic states, 4 runs (97 to 102 atoms): 62 to 657 s each on 16 vCPUs (AMD EPYC).", "a search for a fragment's poses with the learned potential PET-MAD (92 atoms): 596 s on 16 vCPUs (AMD EPYC).", "a search for a step's saddles with the learned potential PET-MAD, 3 runs (92 to 102 atoms): 1,663 to 2,355 s each on 16 vCPUs (AMD EPYC).", "a search for a fragment's poses among spectators with the learned potential PET-MAD (102 atoms): 655 s on 16 vCPUs (AMD EPYC).", "rev-vdW-DF2 search for a saddle and its ends in our DFT code, with the learned potential PET-MAD choosing the steps, 2 runs (102 atoms): 667 to 1,354 s each on 16 vCPUs (AMD EPYC).", "r²SCAN+rVV10 single point on a slab in our DFT code, with a search for lower electronic states, 2 runs (97 to 102 atoms): 335 to 938 s each on 16 vCPUs (AMD EPYC, Intel Xeon).", "optB88-vdW single point on a slab in our DFT code, with a search for lower electronic states, 2 runs (97 to 102 atoms): 97 to 115 s each on 16 vCPUs (AMD EPYC).", "RPBE single point on a slab in our DFT code, with a search for lower electronic states, 2 runs (97 to 102 atoms): 93 to 107 s each on 16 vCPUs (AMD EPYC, Intel Xeon).", "rev-vdW-DF2 force constants of an adsorbate by finite differences in our DFT code (102 atoms): 1,738 s on 16 vCPUs (Intel Xeon)."]}